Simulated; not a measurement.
{"formula": "Ni4Zn3Al", "space_group": "P4/mmm", "property": "Bader charges", "method": {"name": "r²SCAN, with Bader's analysis of the density", "program": "our DFT code", "known_error": "In our tests on over 100 crystals, our DFT code's and VASP's mean charges of an element differed by 0.01 e in the median, and by about 0.3 e at most, in perchlorates, where our DFT code's match a calculation with all the electrons."}, "notes": ["Sites are numbered by element in the order of the structure's list, and are given only where an element's atoms differ by 0.05 e or more.", "A Bader charge is not an oxidation state: in a salt it's usually smaller, and in an alloy it also counts how the atoms share the space.", "Our own script averages the atoms' charges, and gives any maximum of the density on a bond between two like atoms of a non-metal or metalloid to those atoms.", "Electrons between the atoms, as in an electride, count as an atom's unless the density has a maximum there."], "values": {"mean_charges_e": {"Ni": -0.66, "Zn": 0.23, "Al": 1.95}, "charges_of_unlike_sites_e": {"Ni1": -0.24, "Ni2": -1.09}, "mean_basin_volumes_Å3": {"Ni": 13.5, "Zn": 11.3, "Al": 5.3}}, "structure": {"cell": {"a": 2.715, "c": 12.621}, "sites": [["Ni", "2g", 0, 0, 0.1253], ["Ni", "2g", 0, 0, 0.3787], ["Zn", "1c", 0.5, 0.5, 0], ["Zn", "2h", 0.5, 0.5, 0.2499], ["Al", "1d", 0.5, 0.5, 0.5]], "relaxed_in": "r²SCAN", "starting_structure": "a calculated one from the Alexandria database"}, "ground_state": {"method": "r²SCAN", "program": "our DFT code", "energy_above_hull_meV_per_atom": 3, "magnetic_order": "none"}, "run_times": {"this_property": ["Our DFT code, r²SCAN single point with Bader charges (8 atoms, 972 k-points): 35 s on 4 vCPUs (AMD EPYC)."]}}